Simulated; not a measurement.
{"formula": "Li3Y3ZrO8", "space_group": "C222", "property": "refractive index and optical absorption", "method": {"name": "r²SCAN by independent particles, moved to HSE06's gap, without excitons, local fields, phonons or spin–orbit coupling", "program": "dft", "known_error": "In our tests on 54 crystals with direct gaps over 1.2 eV, it missed the refractive index measured below the gap by 3% on average, while Abbe numbers were about a quarter too high, and absorption near the edge was often only half the measured."}, "notes": ["The remaining notes are on the crystal's structure and ground state.", "The gap in r²SCAN is typically 20 to 30% too narrow, by our tests."], "structure": {"cell": {"a": 6.171, "b": 10.579, "c": 6.069}, "sites": [["Li", "2a", 0, 0, 0], ["Li", "4k", 0.25, 0.25, 0.2413], ["Y", "2b", 0, 0.5, 0], ["Y", "4k", 0.25, 0.25, 0.7464], ["Zr", "2d", 0, 0, 0.5], ["O", "4g", 0, 0.2855, 0], ["O", "4h", 0, 0.2039, 0.5], ["O", "8l", 0.2244, 0.0308, 0.757]], "relaxed_in": "r²SCAN", "starting_structure": "a calculated one from the Materials Project"}, "values": {"refractive_index_at_long_wavelengths": 1.84, "electronic_permittivity": 3.4, "refractive_index_at_589_nm": 1.87, "refractive_index_at_589_nm_by_polarisation": {"along a": 1.87, "along b": 1.87, "along c": 1.88}, "birefringence_at_long_wavelengths": 0.006, "birefringence_at_589_nm": 0.007, "abbe_number": 44, "onset_of_direct_absorption_at_1_per_μm_eV": 6.23, "onset_above_band_gap_eV": 0.32, "onset_of_direct_absorption_at_10_per_μm_eV": 6.72, "direct_absorption_at_589_nm_per_μm": 0, "efficiency_of_an_ideal_solar_cell_0.5_μm_thick_by_direct_absorption_percent": 0.0}, "ground_state": {"method": "r²SCAN", "program": "dft", "energy_above_hull_meV_per_atom": 53, "magnetic_order": "none"}, "notes_on_the_results": {"notes": ["Every transition is moved up by 1.02 eV, which makes the least direct gap 5.91 eV, as in HSE06. That is also its band gap.", "The transition across r²SCAN's least direct gap, at Γ, is weak: its Kane energy 2|p|²/m is 0.03 eV, as a mean over polarisations (0.00 along a, 0.09 along b and 0.00 along c). The first transition at that point whose mean Kane energy is 1 eV or more lies 0.33 eV higher.", "Direct absorption that is under 1 per μm, but can still matter in a thick piece, begins at the least direct gap of 5.91 eV.", "Some polarisation reaches 1 per μm at 6.19 eV, and at 6.48 eV all of them do, a spread of 0.29 eV. By axis, it is first reached at 6.19 eV along a, 6.48 eV along b and 6.25 eV along c.", "Up to 13 eV, the mean ε₂, smoothed by 0.1 eV, has peaks of 5.1 at 9.3 eV and 4.4 at 11.2 eV.", "The onsets share the error of HSE06's gap. In our tests on crystals other than halides to which it gave 4 to 6 eV, HSE06 missed 14 measured band gaps by 0.4 eV on average, nearly always too narrow, and 28 edges of absorption by as much, either way."]}, "run_times": {"this_property": ["HSE06 single point with band energies (15 atoms, 3×3×3 k-mesh, bands at 6 k-points): 9 s on 16 vCPUs (AMD EPYC).", "r²SCAN single point with independent-particle optics (15 atoms, 96 k-points, 48-point k-mesh for the optics, 115 bands, k·p interpolation between the k-points): 61 s on 4 vCPUs (Intel Xeon).", "r²SCAN single point with independent-particle optics (15 atoms, 96 k-points, 1 k-point for the optics, 49 empty bands): 36 s on 4 vCPUs (Intel Xeon).", "Together these used 8.9 vCPU-minutes."]}}